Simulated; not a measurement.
{"formula": "WMo3Te2Se2S4", "space_group": "P3m1", "property": "optical response and colour of a metal", "method": {"name": "r²SCAN+rVV10", "program": "dft", "known_error": "In our tests on 21 metals, its reflectance near 633 nm missed the measured one by 4 percentage points in the median, but by 19 to 28 in copper, TiN and AuAl₂, and in an earlier test by 38 in VN."}, "notes": ["The spectrum is that of independent particles, without local fields or spin–orbit coupling. The free electrons' damping isn't calculated, but taken as 0.1 eV. The transitions between bands are smeared by 0.1 eV, and their lifetimes, which would smooth peaks and dips, are left out.", "A reflectance is a flat surface's at normal incidence, and the colour is that of its mirror reflection in daylight. They and ε are means over polarisations. The film is free-standing and has that mean ε, and the sunlight is AM1.5G. The sphere is far smaller than the wavelength, and a value for a range is a mean over photon energy.", "Local fields would change ε most for light polarised perpendicular to its layers."], "caution": "Some of these results are doubtful; see the notes after them.", "values": {"unscreened_plasma_energy_of_free_electrons_eV": null, "polarisation_of_plasmon_and_onset": "none, as they are those of the mean ε", "lowest_plasmon_eV": null, "interband_onset_eV": 0.97, "reflectance_percent": {"450 nm": 45, "550 nm": 41, "633 nm": 40, "650 nm": 40}, "permittivity_at_633_nm": {"ε1": 17, "ε2": 8.5}, "interband_ε2": {"0.5 eV": 0.02, "0.75 eV": 0.07, "1 eV": 1.5, "1.25 eV": 3.0, "1.5 eV": 4.4, "2 eV": 8.5, "3 eV": 14, "5 eV": 13}, "colour_CIELAB": {"L*": 70, "a*": -1, "b*": -4, "C*": 4}, "sunlight_absorbed_by_an_opaque_piece_percent": 60, "daylight_through_a_10_nm_film_percent": 32, "width_of_hyperbolic_range_eV": 0.0, "absorption_of_a_small_sphere_in_water_um2_per_um3": {"400 to 700 nm": 5.7, "700 to 1350 nm": 0.98}, "mean_interband_ε2_from_800_to_2500_nm": 1.8}, "structure": {"cell": {"a": 3.286, "c": 26.181}, "sites": [["W", "1a", 0, 0, 0], ["Mo", "1a", 0, 0, 0.5088], ["Mo", "1b", "1/3", "2/3", 0.243], ["Mo", "1b", "1/3", "2/3", 0.7654], ["Te", "1b", "1/3", "2/3", 0.4363], ["Te", "1b", "1/3", "2/3", 0.5814], ["Se", "1a", 0, 0, 0.1794], ["Se", "1a", 0, 0, 0.3065], ["S", "1a", 0, 0, 0.7073], ["S", "1a", 0, 0, 0.8235], ["S", "1b", "1/3", "2/3", 0.0583], ["S", "1b", "1/3", "2/3", 0.9417]], "relaxed_in": "r²SCAN+rVV10", "starting_structure": "a calculated one from the Alexandria database"}, "ground_state": {"method": "r²SCAN+rVV10", "program": "dft", "energy_above_hull_meV_per_atom": 58, "magnetic_order": "none"}, "notes_on_the_results": {"notes": ["In this method it is a semimetal, whose few free carriers depend on how the Fermi level is smeared. Their plasma energy comes out about 0.5 eV (0.7 across c and 0.0 along c), which is too rough to count as a value, and the plasmon gets none either.", "Up to 8 eV, the mean ε₂ of the transitions between bands has a local peak of 16 at 2.7 eV. It first reaches 1 at 0.97 eV.", "At 633 nm, by axis, ε is 20 + 12i across c and 13 + 2.3i along c. Depending on the polarisation, it reflects 44% across c and 32% along c, a contrast of 12 points.", "The absorption of a small sphere of it in water has no strong, clear peak between 0.5 and 5 eV, but rises to 34 μm² per μm³ by 5 eV. The sphere's plasmon needs ε₁ near −3.5 and a small ε₂.", "From 6.90 eV to 7.97 eV, ε₁ is negative for one polarisation and positive for another, and that is the widest of several such stretches. But to count as hyperbolic it has to be larger in size than ε₂ in both, and no such range is 0.05 eV wide. Within that stretch it comes nearest at 7.64 eV, where ε is −1.8 + 4.4i across c and 3.3 + 8.4i along c.", "The remaining notes are on the crystal's structure and ground state.", "The crystal's relaxation moved far from the starting structure.", "The ground state's bands, in r²SCAN+rVV10, touch or overlap only slightly, and that functional can close a real gap."]}, "run_times": {"this_property": ["r²SCAN+rVV10 single point with independent-particle optics (12 atoms, 338 k-points, 163 bands, k·p interpolation between the k-points): 38 s on 16 vCPUs (AMD EPYC)."]}}